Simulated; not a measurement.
{"formula": "ScZrFeSi2", "space_group": "C2/m", "property": "relaxed structure and formation energy", "method": {"name": "r²SCAN", "program": "dft", "known_error": "On magnetic metals in our tests, it missed measured formation enthalpies by 0.08 eV per atom and volumes by 2% on average. Its competing phases and elements may have used any of our builds. Put on one zero, their energies agreed within 0.13 meV per atom in nine of ten, but about one magnetic run in fifty ended in another state."}, "notes": ["A learned potential took the relaxation's first steps, and DFT finished it. No distortion of lower symmetry was looked for, except any that an order of spins or orbitals brings, so the crystal may be unstable against one.", "The hull is built from a list of measured and predicted phases of these elements, in the same method. Most of those were relaxed by a learned potential and then loosely by DFT, which in a few left the potential's cell as it was.", "In our tests the cohesive energies of 22 transition metals missed by 0.4 eV per atom on average, and a compound carries its elements' errors in proportion.", "The states at the Fermi level are averaged over about 0.1 eV.", "A label such as Si1 counts that element's sites, in the structure's order.", "Our list of phases has no other structure of this formula, so none was compared.", "r²SCAN puts the magnetic metals Cr, Fe and Co too low in energy beside many of their compounds, so one that has been made can seem unstable, most of all where that element is among its competing phases. In our tests, the formation energies of CoSb, Co₂P, Zr₂Co, HfCo₂, FeGe, FeSi and Cr₃Si lay about 0.1 to 0.2 eV per atom above measured ones, but those of Pt's alloys with Cr or Fe (CrPt₃, FePt, FePt₃ and Fe₃Pt) lay about as far below.", "r²SCAN can give a metal moments that are too large, or that the real one lacks, and can choose the wrong order."], "caution": "Some of these results are doubtful; see the notes after them.", "values": {"formation_energy_eV_per_atom": -0.748, "energy_above_hull_meV_per_atom": 23, "cohesive_energy_eV_per_atom": 5.49, "band_gap_eV": 0.0, "states_at_fermi_level_per_eV_per_atom": 0.49, "unenhanced_sommerfeld_coefficient_mJ_per_K2_per_mol_of_atoms": 1.14, "density_g_per_cm3": 5.01, "volume_Å3_per_atom": 16.45, "magnetic_order": "antiferromagnetic", "kind_of_order_is_decided_in_this_method": true, "net_moment_μB_per_formula_unit": 0.0, "dimensions_of_bonding": 3, "is_polar": false, "nearest_neighbours_Å": {"Fe–Si": 2.29, "Zr–Si": 2.73, "Sc–Si": 2.76}, "neighbours": {"Sc": "6 Si at 2.76 to 2.89 Å, 2 Fe at 3.12 Å, 3 Sc (1 at 3.28 and 2 at 3.39 Å) and 4 Zr (1 at 3.41, 2 at 3.44 and 1 at 3.58 Å)", "Zr": "7 Si at 2.73 to 3.14 Å, 4 Fe (2 at 2.82, 1 at 2.88 and 1 at 3.01 Å), 1 Zr at 3.37 Å and 4 Sc (1 at 3.41, 2 at 3.44 and 1 at 3.58 Å)", "Fe": "4 Si (2 at 2.29, 1 at 2.37 and 1 at 2.40 Å), 4 Zr (2 at 2.82, 1 at 2.88 and 1 at 3.01 Å), 2 Fe at 3.01 Å and 2 Sc at 3.12 Å", "Si1": "3 Fe (2 at 2.29 and 1 at 2.37 Å), 1 Si at 2.53 Å, 1 Sc at 2.76 Å and 5 Zr (2 at 2.87, 2 at 2.91 and 1 at 3.14 Å)", "Si2": "1 Fe at 2.40 Å, 1 Si at 2.44 Å, 2 Zr at 2.73 Å and 5 Sc (2 at 2.82, 2 at 2.87 and 1 at 2.89 Å)"}, "lowest_mixture_of_other_formulas": [{"formula": "ZrFeSi", "space_group": "Pnma", "share_of_atoms": 0.6, "formation_energy_eV_per_atom": -0.705, "structure_is_from": "the Materials Project"}, {"formula": "ScSi", "space_group": "Cmcm", "share_of_atoms": 0.4, "formation_energy_eV_per_atom": -0.87, "structure_is_from": "the Materials Project"}], "energy_above_that_mixture_meV_per_atom": 23}, "structure": {"cell": {"a": 9.917, "b": 3.957, "c": 9.539, "beta": 118.49}, "sites": [["Sc", "4i", 0.1878, 0, 0.1021], ["Zr", "4i", -0.0028, 0, 0.675], ["Fe", "4i", 0.2775, 0, 0.6295], ["Si", "4i", 0.3551, 0, 0.4303], ["Si", "4i", 0.488, 0, 0.1213]], "relaxed_in": "r²SCAN", "before_relaxation": {"source": "a calculated one from the Open Quantum Materials Database", "space_group": "C2/m", "cell": {"a": 9.902, "b": 3.939, "c": 9.505, "beta": 118.91}, "sites": [["Sc", "4i", 0.1865, 0, 0.1038], ["Zr", "4i", 0.001, 0, 0.6743], ["Fe", "4i", 0.2746, 0, 0.622], ["Si", "4i", 0.3518, 0, 0.4278], ["Si", "4i", 0.4905, 0, 0.1254]]}}, "notes_on_the_results": {"notes": ["The formation energy is relative to hcp Sc (ferromagnetic in r²SCAN, unlike the real metal; the moments lower that metal by about 40 meV per Sc atom), ω-Zr (lower in r²SCAN than its usual form), ferromagnetic bcc Fe and diamond Si.", "In its magnetic order, a distortion shifts atoms by up to 0.04 Å, which is averaged out in the structure that is given."]}, "run_times": {"relaxation_and_ground_state": ["The learned potential PET-OMat, first guess at the structure, which DFT may not use (10 atoms): 11 s on 4 vCPUs (AMD EPYC).", "r²SCAN single point, 2 runs (10 atoms): 18 s (288 k-points, light settings) and 20 s (72 k-points, spin-polarised) on 4 vCPUs (AMD EPYC).", "r²SCAN single point, 27 runs (spin-polarised): from 12 s (10 atoms, 288 k-points, light settings) to 58 s (20 atoms, 288 k-points) on 16 vCPUs, summing to 11 min.", "r²SCAN relaxation, 3 runs: from 17 s (10 atoms, 288 k-points, 8 steps) to 55 s (20 atoms, 128 k-points, spin-polarised, 6 steps) on 16 vCPUs (AMD EPYC), summing to 1.7 min.", "r²SCAN single point with band energies (20 atoms, 288 k-points, bands at 386 k-points, spin-polarised): 2.0 min on 16 vCPUs (AMD EPYC).", "Together these used 4.0 vCPU-hours."]}}